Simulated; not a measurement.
{"formula": "CaPd4In2Ga", "space_group": "R-3m", "property": "Bader charges", "method": {"name": "r²SCAN, with Bader's analysis of the density", "program": "our DFT code", "known_error": "In our tests on over 100 crystals, our DFT code's and VASP's mean charges of an element differed by 0.01 e in the median, and by about 0.3 e at most, in perchlorates, where our DFT code's match a calculation with all the electrons."}, "notes": ["Sites are numbered by element in the order of the structure's list, and are given only where an element's atoms differ by 0.05 e or more.", "A Bader charge is not an oxidation state: in a salt it's usually smaller, and in an alloy it also counts how the atoms share the space.", "Our own script averages the atoms' charges, and gives any maximum of the density on a bond between two like atoms of a non-metal or metalloid to those atoms.", "Electrons between the atoms, as in an electride, count as an atom's unless the density has a maximum there."], "values": {"mean_charges_e": {"Ca": 1.39, "Pd": -0.7, "In": 0.43, "Ga": 0.56}, "charges_of_unlike_sites_e": {"Pd1": -0.54, "Pd2": -0.87}, "mean_basin_volumes_Å3": {"Ca": 12.8, "Pd": 20.3, "In": 18.6, "Ga": 12.9}}, "structure": {"cell": {"a": 4.586, "c": 23.756}, "sites": [["Ca", "3a", 0, 0, 0], ["Pd", "6c", 0, 0, 0.1318], ["Pd", "6c", 0, 0, 0.3968], ["In", "6c", 0, 0, 0.2501], ["Ga", "3b", 0, 0, 0.5]], "relaxed_in": "r²SCAN", "starting_structure": "a calculated one from the Alexandria database"}, "ground_state": {"method": "r²SCAN", "program": "our DFT code", "energy_above_hull_meV_per_atom": 75, "magnetic_order": "none"}, "run_times": {"this_property": ["Our DFT code, r²SCAN single point with Bader charges (8 atoms, 784 k-points): 26 s on 4 vCPUs (AMD EPYC)."]}}